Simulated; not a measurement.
{"formula": "Ca5PdIn4", "space_group": "P4/mmm", "property": "orbital make-up of the electronic states", "method": {"name": "r²SCAN, with Löwdin's projections of the states", "program": "our DFT code", "known_error": "In our tests on 61 crystals, our DFT code and VASP agreed within 0.05 eV on a centre and 1 point on a share nine times in ten, but another choice of orbitals often changes a share by 10 to 60% of itself, and typically moves a centre by 0.1 eV, or by 0.3 for an early metal's d and 0.7 for a metal's p."}, "notes": ["Our DFT code projects the states on free atoms' orbitals, made orthogonal by Löwdin's method, and our own script averages over energy, so counts and shares are approximate.", "A shell's centre is the mean energy of the middle 80% of its filled states, over all its element's atoms, and its marks are the means around their 10% and 90% points. Its count includes its share of the bonds, so a formally empty shell has one too.", "Energies are from the Fermi level, and states are counted down to −12 eV, or −17 for In 5s and In 5p. A shell may have gaps between its marks, so its centre is a mean and needn't be a level. Weight in a distant band can pull a mark far out, and the centre too.", "Densities of states are of both spins, and are converged to about 5%, except beside narrow peaks and in dips. Those at the Fermi level are averaged over about 0.1 eV, so beside a steep edge they take in its tail.", "The rest of the states lies in shells that aren't named, such as most elements' outer s, or in no orbital, as between the atoms. Most metals' empty p shells aren't projected on, so their neighbours' counts and shares take in part of that weight.", "The empty d shell of Ca is projected on for the shares, and not for the counts.", "The d shell of Ca is wide enough to take in part of the neighbours' states, so its weight at the Fermi level can be too high.", "These states are calculated without spin–orbit coupling, which would split In 5p."], "structure": {"cell": {"a": 3.733, "c": 19.236}, "sites": [["Ca", "1a", 0, 0, 0], ["Ca", "2g", 0, 0, 0.2079], ["Ca", "2g", 0, 0, 0.4137], ["Pd", "1d", 0.5, 0.5, 0.5], ["In", "2h", 0.5, 0.5, 0.1046], ["In", "2h", 0.5, 0.5, 0.3108]], "relaxed_in": "r²SCAN", "starting_structure": "a calculated one from the Alexandria database"}, "values": {"filled_shells": {"Pd 4d": {"electrons_per_atom": 9.7, "centre_eV": -2.65, "lower_mark_eV": -3.1, "upper_mark_eV": -2.1}, "In 5s": {"electrons_per_atom": 1.6, "centre_eV": -5.29, "lower_mark_eV": -6.7, "upper_mark_eV": -2.3}, "In 5p": {"electrons_per_atom": 2.7, "centre_eV": -1.59, "lower_mark_eV": -4.4, "upper_mark_eV": -0.4}}, "states_at_the_fermi_level_per_eV_per_atom": 0.47, "mean_states_per_eV_per_atom_in_ranges_from_the_fermi_level": {"−1.5 to 0 eV": 0.56, "−0.3 to 0 eV": 0.45, "0 to 0.3 eV": 0.47, "0 to 1.5 eV": 0.49}, "shares_at_the_fermi_level_percent": {"In 5p": 42, "Ca 3d": 36, "In 5s": 4, "Pd 4d": 2, "the rest": 15}, "states_at_the_fermi_level_per_eV_per_atom_of_its_element": {"Ca 3d": 0.34, "Pd 4d": 0.11, "In 5s": 0.051, "In 5p": 0.49}}, "ground_state": {"method": "r²SCAN", "program": "our DFT code", "energy_above_hull_meV_per_atom": 40, "magnetic_order": "none"}, "notes_on_the_results": {"notes": ["Within 1.5 eV of the Fermi level the density of states, per eV and atom and averaged over about 0.1 eV, is highest (0.83) at −1.25 eV. It stays above half of that from −2.03 to +0.78 eV, which reaches beyond those 1.5 eV. Within 1.5 eV of the Fermi level it is lowest (0.41) at +0.85 eV."]}, "run_times": {"this_property": ["Our DFT code, r²SCAN single point with density of states, 2 runs (10 atoms, 300 k-points, 1,296-point k-mesh for the density of states): 22 to 25 s each on 16 vCPUs (AMD EPYC).", "Of these, the runs added for the analysis of the shells (methods run: r²SCAN) used 5.9 vCPU-minutes.", "Of these, the runs added for the analysis of the Fermi level (methods run: r²SCAN) used 6.7 vCPU-minutes.", "A calculation may also rest on runs that weren't added for it."]}}